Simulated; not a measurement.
{"formula": "NaInPu2Cl8", "space_group": "P2/m", "property": "relaxed structure and formation energy", "method": {"name": "r²SCAN+U (U = 1 eV on Pu)", "program": "dft", "known_error": "On 18 oxides and halides of Np and Pu in our tests, each left out of the fit of its elements' energies, it missed measured formation enthalpies by 0.04 eV per atom on average, but, partly against estimated enthalpies, it put some halides 0.05 to 0.27 too low."}, "notes": ["The values with spin–orbit coupling rest on a further run, with no atom moved and the spins started along c. All the others leave it out.", "The hull is built from a list of measured and predicted phases of these elements, in the same method. Most of those were relaxed by a learned potential and then loosely by DFT, which in a few left the potential's cell as it was.", "The energies of the metals with a U, and of O₂, F₂ and Cl₂, each have a shift that is fitted to measured formation enthalpies.", "The density takes Pu's mass number as 244.", "A label such as Cl1 counts that element's sites, in the structure's order.", "The formation energy is relative to bcc Na, tetragonal In, Pu's fitted energy and Cl₂'s fitted energy.", "Our list of phases has no other structure of this formula, so none was compared.", "The moments on plutonium are the spins alone, without the orbital moment, which opposes the spin and is usually as large or larger. The real moments on plutonium, and their order, may be quite different, or they may vanish. With five 5f electrons plutonium's real moment is about 1 μB at most, and with six it is zero, so a larger spin here doesn't mean a larger real moment.", "Plutonium has no stable isotope, so this crystal is radioactive.", "The formation energy isn't corrected for spin–orbit coupling.", "In our tests on NpO₂ and PuO₂, the gap in r²SCAN+U was 0.9 to 1.4 eV too narrow (against the measured gaps in McCleskey et al., J. Appl. Phys. 113, 013515, 2013).", "r²SCAN+U can choose the wrong magnetic order, or give one to a crystal that really has none."], "caution": "Some of these results are doubtful; see the notes after them.", "structure": {"cell": {"a": 6.621, "b": 8.658, "c": 6.649, "beta": 93.62}, "sites": [["Na", "1a", 0, 0, 0], ["In", "1b", 0, 0.5, 0], ["Pu", "2l", 0.5, 0.2446, 0.5], ["Cl", "2m", 0.2797, 0, 0.6483], ["Cl", "2n", 0.2826, 0.5, 0.6264], ["Cl", "4o", 0.2552, 0.2277, 0.1649]], "relaxed_in": "r²SCAN+U (U = 1 eV on Pu)", "before_relaxation": {"source": "a calculated one from the Alexandria database", "space_group": "P2/m", "cell": {"a": 6.718, "b": 8.53, "c": 6.896, "beta": 93.7}, "sites": [["Na", "1a", 0, 0, 0], ["In", "1b", 0, 0.5, 0], ["Pu", "2l", 0.5, 0.2454, 0.5], ["Cl", "2m", 0.292, 0, 0.6539], ["Cl", "2n", 0.295, 0.5, 0.6407], ["Cl", "4o", 0.2441, 0.231, 0.1872]]}}, "values": {"formation_energy_eV_per_atom": -2.094, "energy_above_hull_meV_per_atom": 61, "band_gap_eV": 1.56, "gap_is_direct": false, "least_direct_gap_eV": 1.6, "density_g_per_cm3": 3.97, "volume_Å3_per_atom": 31.7, "magnetic_order": "antiferromagnetic", "kind_of_order_is_decided_in_this_method": true, "net_moment_μB_per_formula_unit": 0.0, "band_gap_with_spin_orbit_eV": 1.76, "dimensions_of_bonding": 3, "is_polar": false, "nearest_neighbours_Å": {"Pu–Cl": 2.67, "Na–Cl": 2.78, "In–Cl": 3.06}, "neighbours": {"Na": "6 Cl (4 at 2.78 and 2 at 3.07 Å) [NaCl₆ octahedron, uneven bonds, angles 85 to 95°]", "In": "6 Cl (4 at 3.06 and 2 at 3.20 Å) [InCl₆ octahedron, angles 79 to 101°]", "Pu": "6 Cl (2 at 2.67, 2 at 2.79 and 2 at 2.80 Å) [PuCl₆ octahedron, angles 75 to 102°]", "Cl1": "2 Pu at 2.79 Å (99° apart) and 1 Na at 3.07 Å", "Cl2": "2 Pu at 2.80 Å (105° apart) and 1 In at 3.20 Å", "Cl3": "1 Pu at 2.67 Å, 1 Na at 2.78 Å and 1 In at 3.06 Å"}, "lowest_mixture_of_other_formulas": [{"formula": "PuCl3", "space_group": "P6_3/m", "share_of_atoms": 0.5, "formation_energy_eV_per_atom": -2.461, "structure_is_from": "the Materials Project"}, {"formula": "In2PuCl5", "space_group": "Pnma", "share_of_atoms": 0.333, "formation_energy_eV_per_atom": -1.728, "structure_is_from": "Alexandria"}, {"formula": "NaCl", "space_group": "Fm-3m", "share_of_atoms": 0.167, "formation_energy_eV_per_atom": -2.086, "structure_is_from": "the Materials Project"}], "energy_above_that_mixture_meV_per_atom": 61}, "notes_on_the_results": {"notes": ["DFT reaches this structure both by itself and after a learned potential has taken the relaxation's first steps. No distortion of lower symmetry was looked for, except any that an order of spins or orbitals brings, so the crystal may be unstable against one.", "The lowest orders that were compared lie within 1 meV per magnetic atom of each other, so in this method the crystal would order only below about 10 K, if at all, unless other pairs of spins couple more strongly.", "Through its 6 Cl, Na shares edges with 2 In, and corners with 8 Pu. Through its 6 Cl, In shares edges with 2 Na, and corners with 8 Pu. Through its 6 Cl, Pu shares edges with 2 Pu, and corners with 4 Na and 4 In.", "Occupations of the f shells' natural orbitals, out of 1 for each spin, with U = 1 eV on Pu: Pu, majority 1.00, 0.99 × 4, 0.08, 0.06 and minority 0.05, 0.04, 0.03, 0.02, 0.01 × 2, 0.00. These 5f orbitals are found without spin–orbit coupling, which would mix them, so the real states are combinations of them.", "The electrons with a U may settle in several states, and this is the lowest that a search found in this cell.", "The band gap is indirect, from a point near k = (0.27, 0.5, −0.18) to the zone-boundary point k = (0.5, 0, −0.5). The least direct gap lies at a point near k = (0.27, 0.5, −0.16). Here k is in the reciprocal axes of the conventional cell."]}, "run_times": {"relaxation_and_ground_state": ["The learned potential PET-OMat, first guess at the structure, which DFT may not use (12 atoms): 10 s on 4 vCPUs (Intel Xeon).", "r²SCAN+U single point, 11 runs (12 atoms, spin-polarised): from 45 s (16 k-points, light settings) to 1.9 min (36 k-points, light settings) on 4 vCPUs (Intel Xeon), summing to 15 min.", "r²SCAN+U single point, 14 runs (24 atoms, spin-polarised, light settings): from 26 s (18 k-points) to 60 s (16 k-points) on 16 vCPUs (Intel Xeon), summing to 9.7 min.", "r²SCAN+U search for the lowest filling of the orbitals, 3 runs (12 atoms, 8 k-points, spin-polarised, light settings): 45 s to 2.6 min each on 4 vCPUs (Intel Xeon), summing to 4.2 min.", "r²SCAN+U relaxation, 5 runs (12 atoms, spin-polarised): from 47 s (16 k-points, 4 steps) to 6.6 min (36 k-points, 22 steps) on 16 vCPUs, summing to 14 min.", "r²SCAN+U single point with band energies, 3 runs (12 atoms, 96 k-points, spin-polarised): from 75 s (bands at 44 k-points) to 1.8 min (bands at 89 k-points) on 16 vCPUs (Intel Xeon), summing to 4.3 min.", "r²SCAN+U single point with band energies (12 atoms, 16 k-points, bands at 15 k-points, spin-polarised): 86 s on 4 vCPUs (Intel Xeon).", "r²SCAN+U+SOC single point with band energies, 2 runs (12 atoms, 16 k-points): 4.2 min (bands at 15 k-points) and 15 min (with a search for the band edges over many further k-points) on 16 vCPUs (Intel Xeon).", "Together these used 14 vCPU-hours."]}}